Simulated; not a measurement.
{"formula": "Zr3PN6", "space_group": "Cmc2_1", "property": "relaxed structure and formation energy", "method": {"name": "r²SCAN", "program": "dft", "known_error": "On compounds other than oxides and halides in our tests, it missed measured formation enthalpies by 0.06 eV per atom and volumes by 1.6% on average. Its competing phases and elements may have used any of our builds. Put on one zero, their energies agreed within 0.13 meV per atom in nine of ten, but about one magnetic run in fifty ended in another state."}, "notes": ["A learned potential took the relaxation's first steps, and DFT finished it. No distortion of lower symmetry was looked for, except any that an order of spins or orbitals brings, so the crystal may be unstable against one.", "The hull is built from a list of measured and predicted phases of these elements, in the same method. Most of those were relaxed by a learned potential and then loosely by DFT, which in a few left the potential's cell as it was.", "In our tests the cohesive energies of 22 transition metals missed by 0.4 eV per atom on average, and a compound carries its elements' errors in proportion.", "The states at the Fermi level are averaged over about 0.1 eV.", "A label such as Zr1 counts that element's sites, in the structure's order.", "The formation energy is relative to ω-Zr (lower in r²SCAN than its usual form), black P (measured enthalpies usually start from red P or else from white P, which lies higher) and N₂ molecules.", "Our list of phases has no other structure of this formula, so none was compared."], "values": {"formation_energy_eV_per_atom": -1.371, "energy_above_hull_meV_per_atom": 72, "cohesive_energy_eV_per_atom": 6.29, "band_gap_eV": 0.0, "states_at_fermi_level_per_eV_per_atom": 0.11, "unenhanced_sommerfeld_coefficient_mJ_per_K2_per_mol_of_atoms": 0.25, "density_g_per_cm3": 5.56, "volume_Å3_per_atom": 11.6, "magnetic_order": "none", "dimensions_of_bonding": 3, "is_polar": true, "nearest_neighbours_Å": {"P–N": 1.62, "Zr–N": 2.13}, "neighbours": {"Zr1 and Zr2": "7 N at 2.13 to 2.54 Å", "P": "4 N (1 at 1.62, 2 at 1.65 and 1 at 1.66 Å)", "N1 and N3": "1 P at 1.62 to 1.65 Å and 3 Zr at 2.22 to 2.38 Å", "N2": "1 P at 1.66 Å and 4 Zr (2 at 2.37 and 2 at 2.54 Å)", "N4": "4 Zr at 2.13 to 2.24 Å"}, "shortest_distances_of_other_pairs_Å": {"Zr–Zr": 3.25}, "lowest_mixture_of_other_formulas": [{"formula": "ZrPN3", "space_group": "C2/c", "share_of_atoms": 0.5, "formation_energy_eV_per_atom": -1.2, "structure_is_from": "Alexandria"}, {"formula": "Zr3N4", "space_group": "Pnma", "share_of_atoms": 0.467, "formation_energy_eV_per_atom": -1.806, "structure_is_from": "the Materials Project"}, {"formula": "N2", "space_group": "Pa-3", "share_of_atoms": 0.033, "formation_energy_eV_per_atom": -0.016, "structure_is_from": "the Materials Project"}], "energy_above_that_mixture_meV_per_atom": 72}, "structure": {"cell": {"a": 8.681, "b": 10.865, "c": 4.92}, "sites": [["Zr", "4a", 0, 0.1071, 0], ["Zr", "8b", 0.1873, 0.392, 0.048], ["P", "4a", 0, 0.3039, 0.5939], ["N", "4a", 0, 0.2897, 0.2663], ["N", "4a", 0, 0.4457, 0.7194], ["N", "8b", 0.1504, 0.2399, 0.7408], ["N", "8b", 0.1601, 0.0111, 0.2861]], "relaxed_in": "r²SCAN", "before_relaxation": {"source": "a calculated one from the Alexandria database", "space_group": "Cmc2_1", "cell": {"a": 8.647, "b": 10.845, "c": 5.065}, "sites": [["Zr", "4a", 0, 0.1032, 0], ["Zr", "8b", 0.1884, 0.3954, 0.0463], ["P", "4a", 0, 0.3042, 0.5885], ["N", "4a", 0, 0.289, 0.2667], ["N", "4a", 0, 0.4481, 0.7102], ["N", "8b", 0.1512, 0.2407, 0.7353], ["N", "8b", 0.16, 0.0121, 0.2819]]}}, "notes_on_the_results": {"notes": ["Through its 7 N, Zr1 shares edges with 8 Zr and 1 P, and corners with 2 Zr and 1 P. Through its 7 N, Zr2 shares a face with 1 Zr, edges with 5 Zr and 1 P, and corners with 5 Zr and 3 P. Through its 4 N, P shares edges with 3 Zr, and corners with 7 Zr.", "No lower state came from starting with parallel spins. The relaxation ended with a net 0.16 μB in its cell of 20 atoms, which counts as only a trace, so the final run had no spin.", "Its electrons could fill whole bands, but these overlap the next by at least 1.02 eV."]}, "run_times": {"relaxation_and_ground_state": ["The learned potential PET-MAD, first guess at the structure, which DFT may not use (20 atoms): 11 s on 4 vCPUs (AMD EPYC).", "r²SCAN single point, 2 runs (20 atoms): 19 s (128 k-points, light settings) and 26 s (48 k-points, spin-polarised) on 4 vCPUs (AMD EPYC).", "r²SCAN single point, 3 runs (20 atoms): from 10 s (128 k-points, spin-polarised, light settings) to 16 s (360 k-points) on 16 vCPUs (AMD EPYC), summing to 39 s.", "r²SCAN relaxation, 3 runs (20 atoms): from 26 s (360 k-points, 5 steps) to 90 s (192 k-points, spin-polarised, 10 steps) on 16 vCPUs (AMD EPYC), summing to 3.2 min.", "r²SCAN single point with band energies (20 atoms, 192 k-points, bands at 172 k-points): 22 s on 16 vCPUs (AMD EPYC).", "Together these used 72 vCPU-minutes."]}}